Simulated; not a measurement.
{"formula": "Ca3Rh", "space_group": "Pnma", "property": "relaxed structure and formation energy", "method": {"name": "r²SCAN", "program": "dft", "known_error": "On alloys and other crystals with few anions or none in our tests, it missed measured formation enthalpies by 0.05 eV per atom and volumes by 1.5% on average. Its competing phases and elements may have used any of our builds. Put on one zero, their energies agreed within 0.13 meV per atom in nine of ten, but about one magnetic run in fifty ended in another state."}, "notes": ["A learned potential took the relaxation's first steps, and DFT finished it. No distortion of lower symmetry was looked for, except any that an order of spins or orbitals brings, so the crystal may be unstable against one.", "The hull is built from a list of measured and predicted phases of these elements, in the same method. Most of those were relaxed by a learned potential and then loosely by DFT, which in a few left the potential's cell as it was.", "In our tests the cohesive energies of 22 transition metals missed by 0.4 eV per atom on average, and a compound carries its elements' errors in proportion.", "The states at the Fermi level are averaged over about 0.1 eV.", "A label such as Ca1 counts that element's sites, in the structure's order.", "The formation energy is relative to fcc Ca and fcc Rh."], "values": {"formation_energy_eV_per_atom": -0.305, "energy_above_hull_meV_per_atom": 0, "cohesive_energy_eV_per_atom": 3.23, "band_gap_eV": 0.0, "states_at_fermi_level_per_eV_per_atom": 0.53, "unenhanced_sommerfeld_coefficient_mJ_per_K2_per_mol_of_atoms": 1.25, "density_g_per_cm3": 3.13, "volume_Å3_per_atom": 29.56, "magnetic_order": "none", "dimensions_of_bonding": 3, "is_polar": false, "nearest_neighbours_Å": {"Ca–Rh": 2.8}, "neighbours": {"Ca1": "2 Rh at 2.80 and 2.89 Å (142° apart) and 6 Ca (2 at 3.66, 2 at 3.69 and 2 at 3.75 Å)", "Ca2": "3 Rh (1 at 2.93, 1 at 3.04 and 1 at 3.32 Å) and 7 Ca at 3.44 to 3.75 Å", "Rh": "8 Ca at 2.80 to 3.32 Å"}, "lowest_mixture_of_other_formulas": [{"formula": "Ca5Rh2", "space_group": "C2/c", "share_of_atoms": 0.7, "formation_energy_eV_per_atom": -0.333, "structure_is_from": "Alexandria"}, {"formula": "Ca5Rh", "space_group": "Pnma", "share_of_atoms": 0.3, "formation_energy_eV_per_atom": -0.215, "structure_is_from": "the Materials Project"}], "energy_above_that_mixture_meV_per_atom": -7}, "structure": {"cell": {"a": 7.673, "b": 9.492, "c": 6.494}, "sites": [["Ca", "4c", 0.0454, 0.25, 0.1435], ["Ca", "8d", 0.1668, 0.069, 0.6616], ["Rh", "4c", 0.3755, 0.25, 0.9587]], "relaxed_in": "r²SCAN", "before_relaxation": {"source": "a calculated one from the Alexandria database", "space_group": "Pnma", "cell": {"a": 7.729, "b": 9.486, "c": 6.44}, "sites": [["Ca", "4c", 0.0418, 0.25, 0.1381], ["Ca", "8d", 0.1684, 0.0669, 0.6585], ["Rh", "4c", 0.376, 0.25, 0.9539]]}}, "notes_on_the_results": {"notes": ["Learned potentials relaxed some other structures of this formula and put them higher, and DFT didn't calculate them. The nearest is in space group P6_3cm, and is estimated to lie about 85 meV per atom higher.", "The relaxed crystal is itself among the listed phases, one built by analogy with a form of Eu₃Rh.", "No moments survive from a start with parallel spins."]}, "run_times": {"relaxation_and_ground_state": ["The learned potential PET-MAD, first guess at the structure, which DFT may not use (16 atoms): 13 s on 4 vCPUs (AMD EPYC).", "r²SCAN single point, 2 runs (16 atoms): 17 s (72 k-points, light settings) and 73 s (24 k-points, spin-polarised) on 4 vCPUs (AMD EPYC).", "r²SCAN single point, 2 runs (16 atoms): 14 s (72 k-points, spin-polarised, light settings) and 15 s (200 k-points) on 16 vCPUs (AMD EPYC).", "r²SCAN relaxation (16 atoms, 80 k-points, 5 steps): 15 s on 16 vCPUs (AMD EPYC).", "r²SCAN single point with band energies (16 atoms, 96 k-points, bands at 114 k-points): 24 s on 16 vCPUs (AMD EPYC).", "Together these used 25 vCPU-minutes."]}}